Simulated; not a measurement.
{"formula": "Y2VO5", "space_group": "P2_12_12_1", "property": "lattice thermal conductivity", "of": {"temperature_K": 300}, "method": {"name": "harmonic phonons by finite displacements in r²SCAN+U", "program": "Our DFT code for the forces and phonopy 4.13 for the interpolation, with our own scripts for the force constants and sums", "known_error": "In our tests of r²SCAN, 11 of 136 crystals with a measured structure had an imaginary mode, and in 7 crystals whose lowest mode was at 20i to 73i cm⁻¹, VASP's lay within 9 cm⁻¹ of it."}, "notes": ["Wavevectors q are in the reciprocal axes of the conventional cell.", "The remaining notes are on the crystal's structure and ground state.", "r²SCAN+U can choose the wrong magnetic order, or give one to a crystal that really has none.", "A U can give moments to a compound with one d electron that really has none, as it does the metal SrVO₃, and VO₂, whose ions really pair.", "With a U, an order of the d orbitals can distort a crystal far more than it really does."], "caution": "Some of these results are doubtful; see the notes after them.", "structure": {"cell": {"a": 3.552, "b": 7.454, "c": 15.397}, "sites": [["Y", "4a", 0.0008, 0.1096, 0.2592], ["Y", "4a", 0.0013, 0.122, 0.9217], ["V", "4a", 0.0267, 0.1243, 0.5787], ["O", "4a", 0.0004, 0.8479, 0.8499], ["O", "4a", 0.001, 0.3439, 0.1721], ["O", "4a", 0.0015, 0.4002, 0.9887], ["O", "4a", 0.0017, 0.493, 0.8241], ["O", "4a", 0.0031, 0.8397, 0.0443]], "relaxed_in": "r²SCAN+U (U = 1 eV on V)", "starting_structure": "a calculated one from the Alexandria database"}, "values": {"conductivity_W_per_m_K": null}, "ground_state": {"method": "r²SCAN+U", "program": "our DFT code", "energy_above_hull_meV_per_atom": 52, "magnetic_order": "ferromagnetic", "kind_of_order_is_decided_in_this_method": false}, "notes_on_the_results": {"notes": ["No conductivity was calculated, since the Boltzmann equation needs every phonon to be real.", "There are imaginary modes at 6 of the 8 wavevectors that were calculated. The lowest calculated mode is 53i cm⁻¹ at q = (1/2, 1/2, 0). It has 73% of its kinetic energy on Y and 26% on O. Y moves furthest. So the crystal would distort at 0 K, unless zero-point motion prevents it. Heat can make such a structure stable, which harmonic phonons can't show.", "Its d or f orbitals are ordered, and how its modes split depends on which of their states the search found.", "The remaining notes are on the crystal's structure and ground state.", "The crystal's relaxation began in space group Pnma with 32 atoms in the primitive cell, and didn't keep that symmetry.", "The magnetic order is undecided, since the lowest states are too close to rank with confidence.", "The gap depends on the order: in r²SCAN+U and on the same k-points, another state, with opposed spins and no net moment, has a gap that is 0.06 eV wider."]}, "run_times": {"this_property": ["Our DFT code, r²SCAN+U single point, 219 runs (spin-polarised): from 48 s (32 atoms, 96 k-points) to 4.8 min (64 atoms, 48 k-points) on 16 vCPUs, summing to 9.3 h.", "Our DFT code, PBEsol+U single point, 2 runs (32 atoms, 30 k-points, spin-polarised): 45 to 46 s each on 4 vCPUs (Intel Xeon).", "Our DFT code, PBEsol+U single point (32 atoms, 96 k-points, spin-polarised): 34 s on 16 vCPUs (AMD EPYC).", "Our DFT code, PBEsol+U search for the lowest filling of the orbitals (32 atoms, 8 k-points, spin-polarised, light settings): 96 s on 4 vCPUs (Intel Xeon).", "Our DFT code, PBEsol+U relaxation (32 atoms, 30 k-points, spin-polarised, 8 steps): 42 s on 16 vCPUs (AMD EPYC).", "Our DFT code, PBEsol+U single point with band energies, 2 runs (32 atoms, 96 k-points, spin-polarised): 36 s (bands at 18 k-points) and 49 s (bands at 39 k-points) on 16 vCPUs (AMD EPYC).", "Our DFT code, PBEsol+U DFPT permittivity and Born charges with their ground state (32 atoms, 72 k-points, further k-points of its own for the field's response, spin-polarised): 3.6 min on 16 vCPUs (Intel Xeon).", "phonopy, phonon spectrum and thermal properties from given force constants (32 atoms): 16 s on 4 vCPUs (Intel Xeon).", "phonopy, phonon density of states from given force constants (32 atoms): 3 s on 4 vCPUs (AMD EPYC).", "Together these used 151 vCPU-hours."]}}